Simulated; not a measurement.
{"formula": "NbWSi", "space_group": "Pnma", "property": "electric field gradients and quadrupole couplings", "method": {"name": "r²SCAN", "program": "dft", "known_error": "In our tests on 74 crystals, 83 quadrupole couplings of various elements lay typically 10% from the measured ones, and within 25% four times in five, though small ones can be far off."}, "notes": ["The gradients are for atoms at rest. Vzz is the tensor's principal value of largest size. A coupling is the size of eQVzz/h, for the isotope's tabulated quadrupole moment Q (Stone, IAEA, INDC(NDS)-0833, 2021).", "Spin–orbit coupling is left out, which can move the gradients at and beside W. In our tests it moved some heavy elements' by next to nothing, and Bi's in Bi₂Se₃ by over half.", "We haven't compared a gradient at W with measurement, so the known error doesn't cover it."], "caution": "Some of these results are doubtful; see the notes after them.", "structure": {"cell": {"a": 6.757, "b": 3.42, "c": 8.065}, "sites": [["Nb", "4c", 0.0384, 0.25, 0.1637], ["W", "4c", 0.1375, 0.25, 0.5607], ["Si", "4c", 0.2549, 0.25, 0.8573]], "relaxed_in": "r²SCAN", "starting_structure": "a calculated one from the Alexandria database"}, "values": {"sites": {"Nb": {"Vzz_1e21_V_per_m2": 2.84, "asymmetry": 0.4, "Vzz_axis": "at 54° to its shortest bond (to Si)", "isotope": "93Nb", "quadrupole_coupling_size_MHz": 22.0, "highest_NQR_line_MHz": 3.61}, "W": {"Vzz_1e21_V_per_m2": -15.9, "asymmetry": 0.34}, "Si": {"Vzz_1e21_V_per_m2": -1.64, "asymmetry": 0.99}}}, "ground_state": {"method": "r²SCAN", "program": "dft", "energy_above_hull_meV_per_atom": 26, "magnetic_order": "none"}, "notes_on_the_results": {"notes": ["By Löwdin's projections, Nb's d orbitals hold 4.39 electrons, and dxy + dx²−y² − (dxz + dyz)/2 − dz² is +0.03, with z along the axis of Vzz. These counts move charge from anions to cations, so they compare only between sites with like neighbours, and to about 0.03 electron. A positive imbalance makes Vzz more positive, but uneven p orbitals, which aren't counted, often outweigh it.", "At W and Si, a coarser mesh of k-points may change the gradient by up to a quarter, or by 0.04 × 10²¹ V/m² where it is small.", "Where the asymmetry is near 1, Vzz's sign and axis say little."]}, "run_times": {"this_property": ["r²SCAN single point with electric field gradients (12 atoms, 980 k-points): 11 s on 16 vCPUs (AMD EPYC).", "r²SCAN single point with electric field gradients (12 atoms, 480 k-points): 19 s on 4 vCPUs (AMD EPYC).", "r²SCAN single point (12 atoms, 480 k-points): 36 s on 4 vCPUs (AMD EPYC).", "Together these used 6.6 vCPU-minutes."]}}